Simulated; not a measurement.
{"material": "amorphous GeO₂ on Si", "family": "amorphous insulators on silicon, germanium and other cubic channels", "design": {"channel": "Si", "host": "Ge", "guest": null, "share": 0.5, "nitrogen": 0}, "what": "one periodic stack of amorphous GeO₂ and Si(001), with two interfaces", "formula": "Ge42O100Si88", "method": "A stack is periodic, with two abrupt interfaces on Si(001), and has no native oxide, interlayer, hydrogen or fixed charge. The insulator has just enough extra anions to take the electrons of the faces' cut bonds. The insulator was melted and quenched between the faces by the learned potential PET-MAD, with every mass set to 25 u, under restraints that keep the channel whole, its back bonds free of anions, the anions apart and the film unpolarised. Then r²SCAN relaxed it for up to about eight steps at one k-point, with the channel's inner planes held, and lined up the two sides by the potentials at their atoms. The insulator's edges are medians over 6 cells of the glass alone, which PET-MAD quenched and r²SCAN relaxed. They are from PBE0 with 1/ε∞ of exact exchange, in one snapshot of PET-MAD's zero-point and 300 K vibrations. The channel's edges are HSE06's at r²SCAN's lattice, with the valence edge raised as spin–orbit coupling raises r²SCAN's. The code is our DFT code, but for the channel's lattice and spin–orbit shift and the glass's ε∞, which are VASP's.", "check_against_measurements": {"summary": "This method failed its check, against internal photoemission from one group on 12 channels and photoemission from seven groups on silicon. Between channels, a change in the insulator's conduction edge over the channel's valence edge was 0.68 eV off (root mean square), where 0.5 was allowed and predicting no change gives 0.70. A change of insulator was 0.69 eV off for electrons, against 0.64, and 0.87 for holes, against 0.92. Without silica, both were about twice as far off as predicting no change. Against internal photoemission, the conduction edges of insulators other than silica lay 0.5 eV too low on silicon, on average, and 0.5 eV too high on germanium. Barriers for holes were 0.7 eV too high on average, and Al₂O₃'s and HfO₂'s on silicon 0.9 to 2.3 eV too high. Nine of the alloy channels weren't compared, SiGe among them. The channel's gap, which the barrier for electrons subtracts, is unchecked, as are the density, the permittivity and the bonds.", "properties": {}}, "caveats": ["The potential feels no long-range field, and it sets where the ions near the interface end up, and so the interface's dipole. Melting eight pairs again in r²SCAN moved their mean barriers by up to 0.7 eV, and the standard errors leave that out.", "A stack has a gap if r²SCAN gives it over 0.3 eV at its one k-point. The others are averaged in, and the mean is unsound if they are the majority.", "By our own rule, a cell is partly crystallised if its cations' strongest Bragg peak is over half a perfect crystal's. Glassy ones have 0.15 to 0.4 of it, and some lie between.", "The hybrid's gaps of these glasses can miss those of real films by about 2 eV either way. Silica's is 9.9 eV against a measured 8.9 (Afanas'ev and Stesmans, 2000)."], "this_stack": {"electron_barrier_ev": null, "hole_barrier_ev": null, "r2scan_gap_at_one_k_point_ev": 0.135}, "mean_of_all_stacks": {"electron_barrier_ev": null, "hole_barrier_ev": null, "percent_with_a_gap": 20.0}, "partly_crystallised": false, "strongest_bragg_peak_of_the_cations": 0.221, "mean_atom_of_the_channel_faces": {"bonds_to_insulator_anions": 2.125, "bonds_to_insulator_cations": 0.0, "bonds_along_the_face": 0.0, "share_with_under_four_bonds": 0.0}, "largest_force_left_ev_angstrom": 0.687, "quench_ps": 14.1, "structure_from_learned_potential": {"lattice_angstrom": [[10.88, 0.0, 0.0], [0.0, 10.88, 0.0], [0.0, 0.0, 33.292]], "sites_fractional": [["Si", 0.0241, 0.0021, 0.4247], ["Si", 0.2335, 0.2091, 0.4101], ["Si", 0.0293, 0.518, 0.4088], ["Si", 0.231, 0.7325, 0.4062], ["Si", 0.5125, 0.0201, 0.3986], ["Si", 0.7246, 0.2202, 0.4137], ["Si", 0.5167, 0.547, 0.4108], ["Si", 0.7266, 0.7474, 0.3989], ["Si", 0.1261, 0.3634, 0.371], ["Si", 0.3711, 0.1303, 0.3627], ["Si", 0.1232, 0.8814, 0.3683], ["Si", 0.3724, 0.6263, 0.3653], ["Si", 0.6238, 0.3798, 0.375], ["Si", 0.8825, 0.1137, 0.3754], ["Si", 0.6187, 0.8793, 0.3592], ["Si", 0.8805, 0.6262, 0.3684], ["Si", 0.9958, 0.2447, 0.3298], ["Si", 0.2484, 0.9975, 0.3257], ["Si", 0.0028, 0.7528, 0.3272], ["Si", 0.2475, 0.4924, 0.3278], ["Si", 0.504, 0.2596, 0.3279], ["Si", 0.758, 0.0059, 0.3269], ["Si", 0.4944, 0.7476, 0.3237], ["Si", 0.7503, 0.4983, 0.3294], ["Si", 0.125, 0.125, 0.2859], ["Si", 0.375, 0.375, 0.2859], ["Si", 0.125, 0.625, 0.2859], ["Si", 0.375, 0.875, 0.2859], ["Si", 0.625, 0.125, 0.2859], ["Si", 0.875, 0.375, 0.2859], ["Si", 0.625, 0.625, 0.2859], ["Si", 0.875, 0.875, 0.2859], ["Si", 0.0, 0.0, 0.2451], ["Si", 0.25, 0.25, 0.2451], ["Si", 0.0, 0.5, 0.2451], ["Si", 0.25, 0.75, 0.2451], ["Si", 0.5, 0.0, 0.2451], ["Si", 0.75, 0.25, 0.2451], ["Si", 0.5, 0.5, 0.2451], ["Si", 0.75, 0.75, 0.2451], ["Si", 0.125, 0.375, 0.2042], ["Si", 0.375, 0.125, 0.2042], ["Si", 0.125, 0.875, 0.2042], ["Si", 0.375, 0.625, 0.2042], ["Si", 0.625, 0.375, 0.2042], ["Si", 0.875, 0.125, 0.2042], ["Si", 0.625, 0.875, 0.2042], ["Si", 0.875, 0.625, 0.2042], ["Si", 0.0, 0.25, 0.1634], ["Si", 0.25, 0.0, 0.1634], ["Si", 0.0, 0.75, 0.1634], ["Si", 0.25, 0.5, 0.1634], ["Si", 0.5, 0.25, 0.1634], ["Si", 0.75, 0.0, 0.1634], ["Si", 0.5, 0.75, 0.1634], ["Si", 0.75, 0.5, 0.1634], ["Si", 0.125, 0.125, 0.1225], ["Si", 0.375, 0.375, 0.1225], ["Si", 0.125, 0.625, 0.1225], ["Si", 0.375, 0.875, 0.1225], ["Si", 0.625, 0.125, 0.1225], ["Si", 0.875, 0.375, 0.1225], ["Si", 0.625, 0.625, 0.1225], ["Si", 0.875, 0.875, 0.1225], ["Si", 0.9969, 0.9994, 0.0807], ["Si", 0.2535, 0.2533, 0.0806], ["Si", 0.9976, 0.5008, 0.0824], ["Si", 0.2504, 0.7509, 0.0808], ["Si", 0.5015, 0.003, 0.079], ["Si", 0.754, 0.2458, 0.0826], ["Si", 0.4939, 0.5024, 0.0811], ["Si", 0.7491, 0.7562, 0.0807], ["Si", 0.1187, 0.3753, 0.0418], ["Si", 0.3845, 0.1389, 0.0368], ["Si", 0.1253, 0.8758, 0.0399], ["Si", 0.3698, 0.6269, 0.0373], ["Si", 0.6291, 0.3754, 0.0452], ["Si", 0.8679, 0.1194, 0.0391], ["Si", 0.636, 0.8879, 0.0373], ["Si", 0.881, 0.631, 0.0413], ["Si", 0.0118, 0.2324, 0.0004], ["Si", 0.2286, 0.0299, 0.0036], ["Si", 0.0203, 0.732, 0.9978], ["Si", 0.2163, 0.518, 0.9994], ["Si", 0.544, 0.2479, 0.9958], ["Si", 0.746, 0.0333, 0.9795], ["Si", 0.5253, 0.7347, 0.0006], ["Si", 0.7307, 0.5218, 0.0068], ["O", 0.5042, 0.764, 0.9523], ["O", 0.0822, 0.3993, 0.8946], ["O", 0.5105, 0.5078, 0.6468], ["O", 0.3467, 0.8864, 0.7554], ["Ge", 0.9393, 0.5309, 0.4976], ["O", 0.3725, 0.3409, 0.5276], ["O", 0.6219, 0.4997, 0.8891], ["Ge", 0.297, 0.2182, 0.5026], ["O", 0.7328, 0.9326, 0.8056], ["O", 0.6394, 0.232, 0.5458], ["O", 0.3591, 0.7919, 0.8334], ["O", 0.6566, 0.7312, 0.7648], ["Ge", 0.7171, 0.1605, 0.5056], ["O", 0.1267, 0.151, 0.6686], ["O", 0.1338, 0.6223, 0.4157], ["Ge", 0.4813, 0.9768, 0.4889], ["Ge", 0.0055, 0.4191, 0.6299], ["Ge", 0.9522, 0.0104, 0.5175], ["O", 0.7539, 0.2817, 0.9103], ["O", 0.2173, 0.3401, 0.8108], ["O", 0.0067, 0.8518, 0.4409], ["Ge", 0.1587, 0.5746, 0.6984], ["Ge", 0.302, 0.4512, 0.8385], ["O", 0.6448, 0.2959, 0.6945], ["O", 0.4428, 0.4863, 0.8154], ["O", 0.142, 0.21, 0.5206], ["Ge", 0.2285, 0.3579, 0.9173], ["O", 0.631, 0.6416, 0.4131], ["Ge", 0.8627, 0.4474, 0.7829], ["Ge", 0.4418, 0.9203, 0.8511], ["O", 0.9084, 0.5373, 0.614], ["Ge", 0.9281, 0.6736, 0.5852], ["O", 0.5669, 0.7527, 0.6151], ["Ge", 0.0528, 0.8133, 0.7412], ["O", 0.9937, 0.48, 0.8109], ["O", 0.4603, 0.5632, 0.4567], ["O", 0.6313, 0.9919, 0.5822], ["O", 0.9016, 0.8169, 0.7587], ["O", 0.1144, 0.4784, 0.7374], ["O", 0.6148, 0.1192, 0.4134], ["O", 0.0969, 0.9495, 0.7159], ["Ge", 0.7829, 0.7847, 0.7934], ["Ge", 0.8305, 0.0499, 0.6529], ["O", 0.2032, 0.941, 0.6285], ["Ge", 0.7447, 0.2285, 0.7298], ["Ge", 0.6164, 0.0129, 0.7804], ["Ge", 0.0203, 0.2229, 0.6999], ["O", 0.0107, 0.675, 0.8836], ["O", 0.7316, 0.4421, 0.8139], ["O", 0.8811, 0.4706, 0.8818], ["O", 0.7975, 0.679, 0.8345], ["Ge", 0.4425, 0.9027, 0.7143], ["O", 0.7022, 0.6409, 0.6812], ["Ge", 0.6564, 0.3954, 0.9291], ["Ge", 0.5301, 0.3328, 0.6594], ["O", 0.3745, 0.079, 0.5121], ["Ge", 0.691, 0.6097, 0.7326], ["O", 0.2985, 0.2595, 0.4516], ["O", 0.8708, 0.8712, 0.5144], ["O", 0.5404, 0.2319, 0.6192], ["O", 0.2892, 0.9787, 0.9615], ["O", 0.3504, 0.379, 0.7425], ["O", 0.8028, 0.7752, 0.588], ["O", 0.9567, 0.1809, 0.8826], ["O", 0.9491, 0.3424, 0.6726], ["Ge", 0.2426, 0.0462, 0.9164], ["Ge", 0.0403, 0.5312, 0.8606], ["O", 0.9627, 0.9821, 0.6366], ["O", 0.2622, 0.4437, 0.9596], ["O", 0.8468, 0.6376, 0.4711], ["O", 0.6851, 0.9416, 0.9462], ["O", 0.7223, 0.9315, 0.6563], ["Ge", 0.9022, 0.765, 0.9085], ["O", 0.761, 0.4667, 0.9623], ["Ge", 0.8779, 0.7965, 0.4684], ["O", 0.2333, 0.203, 0.9258], ["O", 0.1162, 0.1254, 0.9921], ["O", 0.8633, 0.3147, 0.7514], ["Ge", 0.684, 0.8617, 0.6091], ["O", 0.3471, 0.3877, 0.8837], ["Ge", 0.6512, 0.1524, 0.5913], ["O", 0.6325, 0.028, 0.4942], ["O", 0.4924, 0.0213, 0.8132], ["O", 0.0646, 0.9845, 0.5546], ["Ge", 0.9152, 0.3158, 0.9094], ["Ge", 0.1955, 0.0049, 0.6771], ["Ge", 0.0669, 0.9166, 0.6023], ["O", 0.1473, 0.4643, 0.529], ["O", 0.8801, 0.9086, 0.8847], ["O", 0.9154, 0.389, 0.5236], ["O", 0.8502, 0.1241, 0.5341], ["O", 0.6748, 0.1618, 0.7707], ["O", 0.7451, 0.2481, 0.4624], ["Ge", 0.9478, 0.0382, 0.9074], ["Ge", 0.558, 0.6668, 0.6593], ["O", 0.6468, 0.1463, 0.9825], ["Ge", 0.3029, 0.4801, 0.5417], ["O", 0.4423, 0.9687, 0.4383], ["O", 0.0534, 0.7566, 0.6033], ["O", 0.4781, 0.7597, 0.6933], ["O", 0.6251, 0.6239, 0.9988], ["Ge", 0.7452, 0.5359, 0.8571], ["O", 0.3677, 0.3326, 0.6624], ["O", 0.8765, 0.0652, 0.9545], ["O", 0.9754, 0.0624, 0.4686], ["O", 0.0034, 0.464, 0.4541], ["O", 0.5278, 0.3353, 0.9545], ["O", 0.1356, 0.7799, 0.7848], ["O", 0.0489, 0.3131, 0.5933], ["O", 0.9753, 0.3077, 0.9591], ["O", 0.0713, 0.7062, 0.7013], ["O", 0.3284, 0.6308, 0.7606], ["O", 0.8375, 0.5604, 0.7462], ["Ge", 0.296, 0.7682, 0.7862], ["O", 0.7487, 0.7094, 0.914], ["O", 0.4808, 0.8201, 0.5031], ["O", 0.3449, 0.624, 0.5249], ["O", 0.2911, 0.7638, 0.4504], ["O", 0.5669, 0.506, 0.7366], ["O", 0.0995, 0.9833, 0.9066], ["O", 0.578, 0.9742, 0.7305], ["O", 0.1412, 0.4839, 0.6518], ["Ge", 0.6251, 0.8153, 0.9217], ["O", 0.7572, 0.8386, 0.4369], ["Ge", 0.1977, 0.3559, 0.7594], ["O", 0.3553, 0.0084, 0.6861], ["O", 0.1965, 0.5698, 0.847], ["Ge", 0.4297, 0.5053, 0.7634], ["Ge", 0.0587, 0.3338, 0.541], ["O", 0.7843, 0.1691, 0.6214], ["O", 0.1035, 0.2317, 0.745], ["O", 0.5682, 0.8538, 0.8747], ["O", 0.9568, 0.7901, 0.9577], ["O", 0.3112, 0.5926, 0.6814], ["O", 0.3151, 0.502, 0.5931], ["O", 0.1197, 0.6253, 0.9846], ["Ge", 0.3999, 0.6947, 0.4817], ["O", 0.8638, 0.1308, 0.7012], ["Ge", 0.3286, 0.4797, 0.6436], ["O", 0.1492, 0.0909, 0.4224], ["O", 0.3513, 0.017, 0.8798], ["O", 0.9725, 0.6367, 0.5365]]}, "structure_after_r2scan": {"lattice_angstrom": [[10.88, 0.0, 0.0], [0.0, 10.88, 0.0], [0.0, 0.0, 33.292]], "sites_fractional": [["Si", 0.0141, 0.0298, 0.428], ["Si", 0.2307, 0.2116, 0.4085], ["Si", 0.0264, 0.5124, 0.4096], ["Si", 0.2297, 0.7237, 0.4076], ["Si", 0.5109, 0.0178, 0.3998], ["Si", 0.7193, 0.2218, 0.4139], ["Si", 0.5162, 0.5511, 0.4134], ["Si", 0.7293, 0.743, 0.4013], ["Si", 0.1263, 0.3654, 0.3702], ["Si", 0.3742, 0.1312, 0.3635], ["Si", 0.1418, 0.8592, 0.3622], ["Si", 0.3737, 0.6259, 0.3658], ["Si", 0.6205, 0.3825, 0.376], ["Si", 0.8789, 0.1194, 0.3759], ["Si", 0.6196, 0.8755, 0.362], ["Si", 0.8791, 0.6207, 0.3696], ["Si", 0.9965, 0.2453, 0.3295], ["Si", 0.2514, 0.0015, 0.3255], ["Si", 0.9966, 0.7473, 0.3269], ["Si", 0.2482, 0.4932, 0.3276], ["Si", 0.505, 0.2603, 0.3278], ["Si", 0.7562, 0.0028, 0.3279], ["Si", 0.4956, 0.7487, 0.3244], ["Si", 0.7483, 0.4981, 0.3293], ["Si", 0.125, 0.125, 0.2859], ["Si", 0.375, 0.375, 0.2859], ["Si", 0.125, 0.625, 0.2859], ["Si", 0.375, 0.875, 0.2859], ["Si", 0.625, 0.125, 0.2859], ["Si", 0.875, 0.375, 0.2859], ["Si", 0.625, 0.625, 0.2859], ["Si", 0.875, 0.875, 0.2859], ["Si", 0.0, 0.0, 0.2451], ["Si", 0.25, 0.25, 0.2451], ["Si", 0.0, 0.5, 0.2451], ["Si", 0.25, 0.75, 0.2451], ["Si", 0.5, 0.0, 0.2451], ["Si", 0.75, 0.25, 0.2451], ["Si", 0.5, 0.5, 0.2451], ["Si", 0.75, 0.75, 0.2451], ["Si", 0.125, 0.375, 0.2042], ["Si", 0.375, 0.125, 0.2042], ["Si", 0.125, 0.875, 0.2042], ["Si", 0.375, 0.625, 0.2042], ["Si", 0.625, 0.375, 0.2042], ["Si", 0.875, 0.125, 0.2042], ["Si", 0.625, 0.875, 0.2042], ["Si", 0.875, 0.625, 0.2042], ["Si", 0.0, 0.25, 0.1634], ["Si", 0.25, 0.0, 0.1634], ["Si", 0.0, 0.75, 0.1634], ["Si", 0.25, 0.5, 0.1634], ["Si", 0.5, 0.25, 0.1634], ["Si", 0.75, 0.0, 0.1634], ["Si", 0.5, 0.75, 0.1634], ["Si", 0.75, 0.5, 0.1634], ["Si", 0.125, 0.125, 0.1225], ["Si", 0.375, 0.375, 0.1225], ["Si", 0.125, 0.625, 0.1225], ["Si", 0.375, 0.875, 0.1225], ["Si", 0.625, 0.125, 0.1225], ["Si", 0.875, 0.375, 0.1225], ["Si", 0.625, 0.625, 0.1225], ["Si", 0.875, 0.875, 0.1225], ["Si", 0.9956, 0.0003, 0.0809], ["Si", 0.2519, 0.2536, 0.0813], ["Si", 0.9974, 0.5004, 0.0828], ["Si", 0.2485, 0.75, 0.0809], ["Si", 0.5022, 0.0019, 0.0795], ["Si", 0.7542, 0.2459, 0.0832], ["Si", 0.493, 0.5025, 0.0818], ["Si", 0.7481, 0.7559, 0.0807], ["Si", 0.1163, 0.373, 0.0422], ["Si", 0.3817, 0.1371, 0.0386], ["Si", 0.121, 0.8732, 0.0401], ["Si", 0.3649, 0.6214, 0.038], ["Si", 0.627, 0.3743, 0.0465], ["Si", 0.8637, 0.1174, 0.0396], ["Si", 0.6321, 0.8841, 0.0367], ["Si", 0.8773, 0.6275, 0.0419], ["Si", 0.0092, 0.2282, 0.0027], ["Si", 0.2273, 0.0279, 0.0056], ["Si", 0.0158, 0.7272, 0.9988], ["Si", 0.2118, 0.5138, 0.9999], ["Si", 0.5391, 0.2437, 0.9991], ["Si", 0.7336, 0.0215, 0.9846], ["Si", 0.5194, 0.729, 0.0036], ["Si", 0.7268, 0.5188, 0.0072], ["O", 0.4903, 0.763, 0.9562], ["O", 0.0637, 0.3904, 0.8946], ["O", 0.4631, 0.577, 0.632], ["O", 0.313, 0.884, 0.7622], ["Ge", 0.9547, 0.5186, 0.4978], ["O", 0.3512, 0.3556, 0.5259], ["O", 0.6099, 0.4792, 0.8899], ["Ge", 0.286, 0.2226, 0.5043], ["O", 0.7055, 0.9039, 0.811], ["O", 0.6369, 0.2338, 0.5459], ["O", 0.3394, 0.7765, 0.8362], ["O", 0.627, 0.7072, 0.7678], ["Ge", 0.7134, 0.1617, 0.5061], ["O", 0.0876, 0.1307, 0.6676], ["O", 0.1308, 0.6176, 0.4186], ["Ge", 0.4744, 0.9816, 0.49], ["Ge", 0.9641, 0.4148, 0.6315], ["Ge", 0.9599, 0.015, 0.5212], ["O", 0.7484, 0.2687, 0.9142], ["O", 0.1878, 0.331, 0.8097], ["O", 0.0154, 0.8789, 0.435], ["Ge", 0.1248, 0.5611, 0.6968], ["Ge", 0.277, 0.4408, 0.8364], ["O", 0.6149, 0.2223, 0.6991], ["O", 0.4152, 0.4742, 0.8116], ["O", 0.1372, 0.21, 0.5266], ["Ge", 0.2116, 0.3529, 0.9176], ["O", 0.6347, 0.6401, 0.4189], ["Ge", 0.8368, 0.4383, 0.7782], ["Ge", 0.4198, 0.9067, 0.8542], ["O", 0.8576, 0.5232, 0.6146], ["Ge", 0.8859, 0.659, 0.5869], ["O", 0.5218, 0.8101, 0.6189], ["Ge", 0.0258, 0.8, 0.7456], ["O", 0.963, 0.4854, 0.807], ["O", 0.4528, 0.5687, 0.4587], ["O", 0.6521, 0.9883, 0.5747], ["O", 0.873, 0.7908, 0.7615], ["O", 0.0802, 0.4618, 0.7356], ["O", 0.6121, 0.1183, 0.4143], ["O", 0.0639, 0.9392, 0.7213], ["Ge", 0.7537, 0.7601, 0.7958], ["Ge", 0.8112, 0.0524, 0.6534], ["O", 0.1708, 0.909, 0.637], ["Ge", 0.7242, 0.2011, 0.7343], ["Ge", 0.599, 0.9966, 0.7859], ["Ge", 0.9922, 0.2124, 0.7005], ["O", 0.9859, 0.6592, 0.8842], ["O", 0.7066, 0.4267, 0.8099], ["O", 0.8638, 0.448, 0.8778], ["O", 0.7683, 0.6588, 0.8373], ["Ge", 0.4057, 0.9107, 0.7208], ["O", 0.6528, 0.6696, 0.6811], ["Ge", 0.6507, 0.3838, 0.9316], ["Ge", 0.5468, 0.3147, 0.6514], ["O", 0.3705, 0.0872, 0.5131], ["Ge", 0.654, 0.6038, 0.7286], ["O", 0.2792, 0.2562, 0.4529], ["O", 0.8997, 0.8679, 0.5126], ["O", 0.5203, 0.1763, 0.6203], ["O", 0.2899, 0.981, 0.9633], ["O", 0.3186, 0.3691, 0.74], ["O", 0.7576, 0.7532, 0.5915], ["O", 0.9474, 0.1639, 0.8856], ["O", 0.9177, 0.3271, 0.6728], ["Ge", 0.2281, 0.0399, 0.919], ["Ge", 0.0141, 0.52, 0.8585], ["O", 0.9222, 0.9543, 0.6347], ["O", 0.2521, 0.4403, 0.9589], ["O", 0.9179, 0.6443, 0.4638], ["O", 0.6681, 0.9482, 0.9457], ["O", 0.6934, 0.9449, 0.6571], ["Ge", 0.8845, 0.7535, 0.9106], ["O", 0.7566, 0.4629, 0.9625], ["Ge", 0.9035, 0.8018, 0.4654], ["O", 0.2195, 0.1981, 0.9253], ["O", 0.1153, 0.1231, 0.9938], ["O", 0.8455, 0.2975, 0.7516], ["Ge", 0.6654, 0.8708, 0.61], ["O", 0.3248, 0.3835, 0.8821], ["Ge", 0.6432, 0.1439, 0.5902], ["O", 0.6265, 0.031, 0.4929], ["O", 0.4743, 0.0102, 0.8178], ["O", 0.0602, 0.9873, 0.5614], ["Ge", 0.9091, 0.3016, 0.911], ["Ge", 0.1615, 0.9933, 0.6821], ["Ge", 0.0428, 0.8992, 0.6058], ["O", 0.1157, 0.4694, 0.5268], ["O", 0.8705, 0.8971, 0.8866], ["O", 0.9035, 0.3745, 0.5201], ["O", 0.8463, 0.1201, 0.5341], ["O", 0.6838, 0.1319, 0.7793], ["O", 0.7443, 0.2467, 0.4623], ["Ge", 0.9348, 0.0237, 0.9119], ["Ge", 0.5095, 0.7054, 0.6582], ["O", 0.6399, 0.1416, 0.9864], ["Ge", 0.2748, 0.4884, 0.5428], ["O", 0.4356, 0.9716, 0.4393], ["O", 0.019, 0.7417, 0.5994], ["O", 0.4196, 0.7708, 0.6958], ["O", 0.621, 0.6198, 0.9986], ["Ge", 0.7246, 0.5094, 0.8549], ["O", 0.3766, 0.3382, 0.6532], ["O", 0.8678, 0.0483, 0.9592], ["O", 0.9945, 0.0796, 0.4739], ["O", 0.9993, 0.4398, 0.4519], ["O", 0.5208, 0.328, 0.9572], ["O", 0.107, 0.77, 0.7898], ["O", 0.0221, 0.3134, 0.5949], ["O", 0.9731, 0.2993, 0.9604], ["O", 0.0517, 0.6994, 0.7053], ["O", 0.296, 0.6244, 0.7614], ["O", 0.7981, 0.5389, 0.7385], ["Ge", 0.2674, 0.7571, 0.7901], ["O", 0.7304, 0.707, 0.9182], ["O", 0.4684, 0.8253, 0.5052], ["O", 0.3194, 0.6311, 0.5252], ["O", 0.2842, 0.768, 0.4509], ["O", 0.5302, 0.5001, 0.7312], ["O", 0.0867, 0.9701, 0.9138], ["O", 0.5496, 0.963, 0.7367], ["O", 0.085, 0.5, 0.6501], ["Ge", 0.6098, 0.8155, 0.9253], ["O", 0.7683, 0.8315, 0.4393], ["Ge", 0.1691, 0.3445, 0.7581], ["O", 0.3159, 0.0179, 0.6945], ["O", 0.1694, 0.5586, 0.8445], ["Ge", 0.397, 0.4974, 0.7595], ["Ge", 0.0387, 0.3272, 0.5435], ["O", 0.779, 0.1706, 0.6197], ["O", 0.0857, 0.2151, 0.7431], ["O", 0.5439, 0.8408, 0.8785], ["O", 0.9474, 0.7783, 0.9586], ["O", 0.2795, 0.5676, 0.6834], ["O", 0.2558, 0.4925, 0.594], ["O", 0.1159, 0.6218, 0.9854], ["Ge", 0.3897, 0.6992, 0.4837], ["O", 0.8517, 0.1124, 0.7033], ["Ge", 0.3334, 0.4856, 0.6408], ["O", 0.1468, 0.0863, 0.4151], ["O", 0.3243, 0.0071, 0.8794], ["O", 0.9081, 0.6177, 0.5374]]}, "definitions": "The barrier for holes is the channel's valence edge less the insulator's, and that for electrons is the insulator's conduction edge less the channel's. By our own rule, the glass's valence edge passes over one filled level for every 20 anions, which in oxides usually puts it 0.2 to 0.7 eV under the highest, and with nitrogen can put it further. Its conduction edge passes over up to as many empty levels that are spread over fewer than ten atoms.", "notes_on_the_results": {"why_null": "Most of this design's stacks have no gap, so charge can cross their interfaces and pin the line-up. The mean barriers are left null, as are those of each stack with no gap."}, "run_times": ["r²SCAN and HSE06 on the channel's crystal in our DFT code (8 atoms): 26 s on 16 vCPUs (Intel Xeon).", "melt, quench and vibrations of the glass with PET-MAD, 6 runs (114 atoms): 2,234 to 2,953 s each on 4 vCPUs (AMD EPYC).", "r²SCAN relaxation of the glass in our DFT code, 6 runs (114 atoms): 148 to 634 s each on 16 vCPUs (AMD EPYC, Intel Xeon).", "levels of the glass in our DFT code, once with HSE06 and twice with dielectric-dependent PBE0, 6 runs (114 atoms): 408 to 4,064 s each on 16 vCPUs (AMD EPYC, Intel Xeon).", "melt and quench of the insulator on the channel with PET-MAD, 10 runs (230 atoms): 633 to 1,561 s each on 16 vCPUs (AMD EPYC, Intel Xeon).", "r²SCAN relaxation of the stack in our DFT code, 10 runs (230 atoms): 151 to 324 s each on 16 vCPUs (AMD EPYC)."]}